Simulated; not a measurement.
{"formula": "Ca2AgTaO6", "space_group": "P2_1/m", "property": "elastic stiffness", "method": {"name": "r²SCAN, from the stresses under strains of about 1% with the atoms relaxed, at 0 K", "program": "dft", "known_error": "In our tests of r²SCAN on semiconductors and insulators without moments, the bulk modulus was typically 6% from the measured one (167 crystals), and the shear modulus 4%, mostly too high (57)."}, "notes": ["The constants are the independent ones, in Voigt's notation, with x along a and y in the plane of a and b.", "The first three moduli are a polycrystal's, as Hill's means of Reuss's and Voigt's bounds, and they give the sound speeds and the Debye temperature. The hydrostatic bulk modulus is a single crystal's, in the limit of zero pressure. The minimum conductivity is Cahill's estimate of what vibrations alone would carry in the same solid fully disordered, at high temperature, and isn't the crystal's.", "An elastically stable crystal can still have unstable vibrations.", "The values leave out spin–orbit coupling.", "The remaining notes are on the crystal's structure and ground state.", "In our tests on oxides and fluorides of Cu or Ag that is beyond divalent, the gap in r²SCAN was typically 45 to 65% narrower than HSE06's, which may itself be too wide."], "caution": "Some of these results are doubtful; see the notes after them.", "structure": {"cell": {"a": 5.888, "b": 7.519, "c": 5.969, "beta": 102.72}, "sites": [["Ag", "2a", 0, 0, 0], ["Ca", "2e", 0.035, 0.25, 0.5519], ["Ca", "2e", 0.5262, 0.25, 0.0693], ["Ta", "2d", 0.5, 0, 0.5], ["O", "2e", 0.1097, 0.25, 0.9444], ["O", "2e", 0.3954, 0.25, 0.4539], ["O", "4f", 0.2343, 0.5498, 0.6338], ["O", "4f", 0.3291, 0.5455, 0.1725]], "relaxed_in": "r²SCAN", "starting_structure": "a calculated one from the Materials Project"}, "values": {"bulk_modulus_GPa": 115, "shear_modulus_GPa": 51.7, "young_modulus_GPa": 135, "poisson_ratio": 0.3, "elastically_stable": true, "elastic_constants_GPa": {"C11": 197, "C12": 63.6, "C13": 105, "C22": 280, "C23": 75.9, "C33": 181, "C44": 61.5, "C55": 48.0, "C66": 69.3, "C15": 63.0, "C25": -14.5, "C35": 19.3, "C46": -0.3}, "density_g_per_cm3": 5.99, "hydrostatic_bulk_modulus_GPa": 102, "bulk_modulus_bounds_GPa": [102, 127], "shear_modulus_bounds_GPa": [40.1, 63.3], "universal_anisotropy_index": 3.1, "bulk_over_shear_modulus": 2.22, "young_moduli_along_x_y_z_GPa": [68.6, 211, 114], "linear_compressibilities_along_x_y_z_per_TPa": [6.4, 1.01, 2.35], "longitudinal_sound_speed_km_per_s": 5.54, "transverse_sound_speed_km_per_s": 2.94, "mean_sound_speed_km_per_s": 3.28, "debye_temperature_K": 417, "minimum_lattice_thermal_conductivity_W_per_m_K": 1.2}, "ground_state": {"method": "r²SCAN", "program": "dft", "energy_above_hull_meV_per_atom": 63, "magnetic_order": "none"}, "notes_on_the_results": {"notes": ["The crystal is so anisotropic that its polycrystal's shear modulus, and what follows from that, is only a rough guide."]}, "run_times": {"this_property": ["r²SCAN relaxation in a fixed cell for the elastic constants, 9 runs (20 atoms, 192 k-points): from 15 s (5 steps) to 78 s (4 steps) on 16 vCPUs, summing to 5.9 min."]}}